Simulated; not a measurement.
{"molecule": "Ti(SH)2", "what": "The cross section and rate for the ionisation of bis(sulfanyl)titanium by electrons, with its polarisability, in the gas", "formula": "H2S2Ti", "ligands": {"SH": "sulfanyl"}, "about": "Each species is calculated as one molecule in vacuum, in its lowest form found. Molecules are chosen to fill series, and some have never been made.", "series": ["The ions of M(SH)2, in the gas", "The ions of TiX2, in the gas", "The ions of Ti(SH)ₙ, in the gas"], "method": {"structure": "The lowest form found of the neutral, a triplet, from starts that the learned potential OrbMol-v2 proposed. It was relaxed in ωB97X-D3(BJ), in PySCF.", "cross_section": "The binary-encounter-Bethe (BEB) model of Kim and Rudd (Phys. Rev. A 50, 3954), a formula with no fitted constant, on the binding and kinetic energies of Hartree–Fock orbitals from PySCF 2.15.1. Those are in def2-TZVP. The level with the largest share (86%) of the orbital that ωB97X-D3(BJ)'s ion lacks is moved to ωB97M-V's vertical ionisation energy, as is any that lies above that, and the others keep Hartree–Fock's energies, which are often too deep. The rates depend strongly on those levels, so they're rougher than the peak. It's the total over all the ions that a collision gives, but leaves out excitation followed by autoionisation. Orbitals of like energies are listed together. Atoms beyond Ne have that basis uncontracted, and SBKJC core potentials, after Huo and Kim (Chem. Phys. Lett. 319, 576). Ionisation from those cores is left out.", "on_G₀W₀'s_levels": "The same sum, on ωB97X-D3(BJ)'s orbitals in that basis, with their binding energies from PySCF's G₀W₀ (density-fitted, by analytic continuation), and with no level moved. Each estimates a band of the photoelectron spectrum, without spin–orbit coupling, though beyond about 20 eV a real band often breaks up into satellites. Levels that DFT puts deeper than 40 eV only keep DFT's energies, and are marked so. A level's make-up is Löwdin's, in the free atoms' orbitals. Each spin has levels of its own, which only roughly stand for the ion's multiplets.", "dipole_and_polarisability": "ωB97M-V without its VV10 term, in PySCF, with all electrons in x2c-TZVPPall and diffuse functions. The polarisability is the electronic part alone, from the dipole in small static fields."}, "checks_against_measurements": ["On 1 measured peak cross section of a transition metal's compound, BEB on Hartree–Fock's levels is off by 0.30 Å² (2.0%), but that is too few to judge. BEB on G₀W₀'s levels is off by 9.7%.", "The rates, and the cross sections away from the peak, aren't checked.", "On 23 measured first photoelectron bands of transition metals' compounds (mostly closed shells), G₀W₀ is off by a mean of 0.25 eV (2.6%) and at most 0.7 eV, which passes the limit of 5% that was set beforehand. Their deeper levels aren't checked.", "On 16 measured polarisabilities (of hydrides, halides, three metallocenes and OsO4), ωB97M-V is off by a mean of 0.31 Å³ (3.6%), which passes the limit of 6% that was set beforehand, as do its trends. It had no case like this one, so this counts as unchecked."], "vertical_ionisation_energy_eV": {"ωB97M-V": 7.76, "PBE0-D3(BJ)": 7.68, "r²SCAN-D4": 7.58, "B2GP-PLYP-D3(BJ)": 7.65, "CCSD(T)": 7.72}, "Hartree–Fock_orbitals_[binding_eV,kinetic_eV,electrons]": [[9.6, 49.3, 1, "moved to the ionisation energy"], [10.0, 17.4, 3], [10.1, 18.0, 1], [10.4, 22.4, 2], [11.5, 20.3, 1], [12.3, 94.7, 1], [12.5, 56.6, 1], [14.2, 18.4, 3], [14.3, 20.5, 1], [25.2, 12.7, 4], [47.6, 64.9, 3], [51.6, 65.1, 3], [78.0, 36.8, 1], [81.3, 36.8, 1]], "BEB_cross_section_Å²": {"8 eV": 0.0206, "10 eV": 0.215, "12 eV": 1.37, "15 eV": 3.41, "20 eV": 6.46, "30 eV": 9.87, "50 eV": 12.0, "70 eV": 12.1, "100 eV": 11.4, "200 eV": 8.66, "500 eV": 4.94, "1000 eV": 2.96}, "its_peak": {"eV": 62, "Å²": 12.2}, "BEB_rate_coefficient_for_Maxwellian_electrons_m³_per_s": {"kT = 2 eV": {"value": 6.7e-16, "with_the_methods'_highest_and_lowest_ionisation_energies": [6.7e-16, 7e-16]}, "kT = 3 eV": {"value": 4.5e-15, "with_the_methods'_highest_and_lowest_ionisation_energies": [4.5e-15, 4.6e-15]}, "kT = 5 eV": {"value": 2.4e-14, "with_the_methods'_highest_and_lowest_ionisation_energies": [2.4e-14, 2.5e-14]}, "kT = 10 eV": {"value": 1.1e-13, "with_the_methods'_highest_and_lowest_ionisation_energies": [1.1e-13, 1.1e-13]}}, "on_G₀W₀'s_levels": {"G₀W₀_levels_[binding_eV,kinetic_eV,electrons,make-up]": [[7.9, 61.3, 1, "56% Ti 3d, 31% Ti 4s"], [8.8, 101.2, 1, "94% Ti 3d"], [9.7, 17.7, 2, "96% S 3p"], [9.9, 20.8, 2, "84% S 3p"], [10.1, 24.4, 2, "92% S 3p"], [11.0, 22.3, 1, "80% S 3p"], [11.2, 34.7, 1, "69% S 3p, 21% Ti 3d"], [13.7, 18.8, 4, "56% S 3p, 25% H 1s"], [21.6, 12.9, 4, "72% S 3s"], [42.8, 64.6, 3, "99% Ti 3p", "DFT's"], [44.7, 64.9, 3, "99% Ti 3p", "DFT's"], [68.2, 36.6, 1, "99% Ti 3s", "DFT's"], [69.8, 36.7, 1, "99% Ti 3s", "DFT's"]], "BEB_cross_section_Å²": {"8 eV": 0.0046, "10 eV": 0.28, "12 eV": 1.64, "15 eV": 3.89, "20 eV": 7.07, "30 eV": 10.8, "50 eV": 13.1, "70 eV": 13.2, "100 eV": 12.4, "200 eV": 9.4, "500 eV": 5.36, "1000 eV": 3.21}, "its_peak": {"eV": 61, "Å²": 13.3}, "BEB_rate_coefficient_for_Maxwellian_electrons_m³_per_s": {"kT = 2 eV": 7.6e-16, "kT = 3 eV": 5.1e-15, "kT = 5 eV": 2.7e-14, "kT = 10 eV": 1.2e-13}, "agreement": "Its first level, at 7.93 eV, is 2% above ωB97M-V's vertical ionisation energy. Its peak is 9% above that on Hartree–Fock's levels, and its rate at kT = 3 eV is 13% above theirs."}, "in_ωB97M-V": {"dipole_moment_D": 3.62, "mean_polarisability_Å³": 13.8}, "atoms_in_ωB97X-D3(BJ)_Å": "Ti 0.000 0.000 0.000; S -0.721 -1.317 -1.767; H -1.708 -1.754 -0.954; S 1.673 1.539 0.460; H 1.144 1.647 1.699", "run_times": ["ωB97X-D3(BJ) relaxations of a neutral species, with its vibrations, and its single points in four functionals and with spin–orbit coupling, and its ions at that structure, its Hartree–Fock orbitals and its dipole in small fields, in PySCF (5 atoms): 1,271 s on 4 vCPUs (AMD EPYC).", "ωB97X-D3(BJ) single points of a neutral and its cation, with the neutral's Hartree–Fock orbitals and G0W0 levels, in PySCF (5 atoms): 44 s on 4 vCPUs (Intel Xeon)."]}